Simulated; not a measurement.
{"formula": "Ni8Zn2Sn", "space_group": "C2/m", "property": "electric field gradients and quadrupole couplings", "method": {"name": "r²SCAN", "program": "our DFT code", "known_error": "In our tests on 74 crystals, none a known magnet or with a U, 83 quadrupole couplings lay typically 10% from the measured ones, but small ones can be far off, and in four salts with nearly degenerate d orbitals Fe's Mössbauer splittings were mostly 1.6 to 3 times too large."}, "notes": ["The gradients are for atoms at rest. Vzz is the tensor's principal value of largest size. A coupling is the size of eQVzz/h, for the isotope's tabulated quadrupole moment Q (Stone, IAEA, INDC(NDS)-0833, 2021). A site's number counts its element's sites in the structure's order.", "Spin–orbit coupling is left out, which can move the gradients at and beside Sn. In our tests it moved some heavy elements' by next to nothing, and Bi's in Bi₂Se₃ by over half.", "The gradient at Ni1, Ni2, Ni3 and Ni4 is less sure than the known error says. In our repeats of gradients over 0.3 × 10²¹ V/m² that passed our other checks, our DFT code's and VASP's sizes differed by over a quarter at 17 of 48 sites of Ni and 12 of 44 of Ir, against 4% of all others.", "The gradients are those of the magnetic state, whose order, uneven filling of the orbitals or slight distortion can give a site a gradient or an asymmetry that the structure's symmetry forbids. Where it makes a site's atoms differ, the largest is given. An NQR line leaves out the hyperfine field of that order, which would split it."], "caution": "Some of these results are doubtful; see the notes after them.", "values": {"sites": {"Ni1": {"Vzz_1e21_V_per_m2": 0.59, "asymmetry": 0.68, "isotope": "61Ni", "quadrupole_coupling_size_MHz": 2.31, "highest_NQR_line_MHz": 1.24}, "Ni2": {"Vzz_1e21_V_per_m2": -0.48, "asymmetry": 0.91, "isotope": "61Ni", "quadrupole_coupling_size_MHz": 1.87, "highest_NQR_line_MHz": 1.06}, "Ni3": {"Vzz_1e21_V_per_m2": 2.09, "asymmetry": 0.33, "isotope": "61Ni", "quadrupole_coupling_size_MHz": 8.17, "highest_NQR_line_MHz": 4.16}, "Ni4": {"Vzz_1e21_V_per_m2": -1.94, "asymmetry": 0.08, "isotope": "61Ni", "quadrupole_coupling_size_MHz": 7.59, "highest_NQR_line_MHz": 3.8}, "Zn": {"Vzz_1e21_V_per_m2": -1.21, "asymmetry": 0.49, "Vzz_axis": "at 50° to its shortest bond (to Ni)", "isotope": "67Zn", "quadrupole_coupling_size_MHz": 3.56, "highest_NQR_line_MHz": 1.02}, "Sn": {"Vzz_1e21_V_per_m2": -2.09, "asymmetry": 0.86}}}, "structure": {"cell": {"a": 12.899, "b": 3.64, "c": 5.656, "beta": 105.31}, "sites": [["Ni", "4i", 0.0919, 0, 0.4656], ["Ni", "4i", 0.1845, 0, 0.9109], ["Ni", "4i", 0.3585, 0, 0.8084], ["Ni", "4i", 0.4544, 0, 0.2849], ["Zn", "4i", 0.2746, 0, 0.3561], ["Sn", "2a", 0, 0, 0]], "relaxed_in": "r²SCAN", "starting_structure": "a calculated one from the Alexandria database"}, "ground_state": {"method": "r²SCAN", "program": "our DFT code", "energy_above_hull_meV_per_atom": 46, "magnetic_order": "ferromagnetic", "kind_of_order_is_decided_in_this_method": false}, "notes_on_the_results": {"notes": ["At Ni1, Ni2, Ni3, Ni4 and Sn, a coarser mesh of k-points may change the gradient by up to a quarter, or by 0.04 × 10²¹ V/m² where it is small.", "Where the asymmetry is near 1, Vzz's sign and axis say little.", "The remaining notes are on the crystal's structure and ground state.", "The magnetic order is undecided, since the lowest states are too close to rank with confidence. DFT often gives a metal weak moments that the real one lacks, so this one's may not be real."]}, "run_times": {"this_property": ["Our DFT code, r²SCAN single point with electric field gradients, 2 runs (11 atoms, spin-polarised): 71 s (800 k-points) and 2.5 min (1,440 k-points) on 16 vCPUs (AMD EPYC)."]}}